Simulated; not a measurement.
{"formula": "SrRh2SiP", "space_group": "I4mm", "property": "optical response and colour of a metal", "method": {"name": "r²SCAN", "program": "dft", "known_error": "In our tests on 21 metals, its reflectance near 633 nm missed the measured one by 4 percentage points in the median, but by 19 to 28 in copper, TiN and AuAl₂, and in an earlier test by 38 in VN."}, "notes": ["The spectrum is that of independent particles, without local fields or spin–orbit coupling. The free electrons' damping isn't calculated, but taken as 0.1 eV. The transitions between bands are smeared by 0.1 eV, and their lifetimes, which would smooth peaks and dips, are left out.", "A reflectance is a flat surface's at normal incidence, and the colour is that of its mirror reflection in daylight. They and ε are means over polarisations. The film is free-standing and has that mean ε, and the sunlight is AM1.5G. The sphere is far smaller than the wavelength, and a value for a range is a mean over photon energy.", "The lowest plasmon is taken as the first energy at which ε₁ rises through zero with an ε₂ under 2, or under 5 if that zero is sharp. The strongest peak of energy loss can lie far higher. Over 8 eV ε₁ often grazes zero, so the plasmon can be many eV wide, and another zero could have counted. Its energy hasn't been tested against measurement."], "values": {"unscreened_plasma_energy_of_free_electrons_eV": 3.62, "least_unscreened_plasma_energy_over_polarisations_eV": 3.48, "polarisation_of_plasmon_and_onset": "along c", "lowest_plasmon_eV": 15.93, "interband_onset_eV": null, "reflectance_percent": {"450 nm": 45, "550 nm": 47, "633 nm": 48, "650 nm": 50}, "permittivity_at_633_nm": {"ε1": 1.5, "ε2": 16}, "interband_ε2": {"0.5 eV": 42, "0.75 eV": 27, "1 eV": 20, "1.25 eV": 16, "1.5 eV": 14, "2 eV": 15, "3 eV": 11, "5 eV": 6.3}, "colour_CIELAB": {"L*": 74, "a*": 0, "b*": 3, "C*": 3}, "sunlight_absorbed_by_an_opaque_piece_percent": 49, "daylight_through_a_10_nm_film_percent": 30, "width_of_hyperbolic_range_eV": 0.0, "absorption_of_a_small_sphere_in_water_um2_per_um3": {"400 to 700 nm": 19, "700 to 1350 nm": 6.5}, "mean_interband_ε2_from_800_to_2500_nm": 23}, "structure": {"cell": {"a": 4.071, "c": 10.576}, "sites": [["Sr", "2a", 0, 0, 0], ["Rh", "4b", 0, 0.5, 0.2456], ["Si", "2a", 0, 0, 0.3614], ["P", "2a", 0, 0, 0.6275]], "relaxed_in": "r²SCAN", "starting_structure": "a calculated one from the Open Quantum Materials Database"}, "ground_state": {"method": "r²SCAN", "program": "dft", "energy_above_hull_meV_per_atom": 30, "magnetic_order": "none"}, "notes_on_the_results": {"notes": ["The free electrons' plasma energy is 3.62 eV (3.5 across c and 3.9 along c). The plasmon is given for light polarised along c, where the crystal conducts best. That polarisation's ε₁ first rises through zero at 2.45 eV, but with an ε₂ of 8.4 that is too damped to count as a plasmon. The lowest zero that is sharp, or has little loss, is the plasmon at 15.93 eV.", "Up to 8 eV, the mean ε₂ of the transitions between bands has local peaks of 43 at 0.5 eV and 20 at 1.8 eV. For light polarised along c, the ε₂ of the transitions between bands is already over 1 at 0.3 eV, the lowest energy that is looked at, so no onset is given. A clear window, in which it stays under 1 just above the plasmon, is looked for only where the plasmon lies under 5 eV.", "At 633 nm, by axis, ε is 2.8 + 18i across c and −1.2 + 10i along c. Depending on the polarisation, it reflects 50% across c and 45% along c, a contrast of 5 points.", "The absorption of a small sphere of it in water has no strong, clear peak between 0.5 and 5 eV, but rises to 62 μm² per μm³ by 5 eV. The sphere's plasmon needs ε₁ near −3.5 and a small ε₂.", "From 3.40 eV to 5.15 eV, ε₁ is negative for one polarisation and positive for another, and that is the widest of several such stretches. But to count as hyperbolic it has to be larger in size than ε₂ in both, and no such range is 0.05 eV wide. Within that stretch it comes nearest at 4.16 eV, where ε is −2.1 + 7.6i across c and 3.9 + 5.7i along c."]}, "run_times": {"this_property": ["r²SCAN single point with independent-particle optics (5 atoms, 800 k-points, 400-point k-mesh for the optics, 69 bands, k·p interpolation between the k-points): 44 s on 4 vCPUs (AMD EPYC)."]}}